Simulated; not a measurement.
{"formula": "BaThBr6", "space_group": "Pmma", "property": "large polarons", "method": {"name": "r²SCAN+rVV10, by Fröhlich's model and Feynman's solution of it, from the band masses, the Born charges and the vibrations at Γ, with the response to a field in r²SCAN", "program": "dft", "known_error": "In our tests on six simple semiconductors and halides, the electrons' coupling lay within 20% of the value that follows from measurements in five (listed by Devreese, arXiv:cond-mat/0004497) and was half of it in CuCl (whose measured phonon we took from memory), and holes, edges of d or f bands and compounds of Pb, Bi or Po weren't tested."}, "notes": ["Spin–orbit coupling is left out. Where an edge is made of the levels of Th or Br, other than s levels, it can change that carrier's mass severalfold, and the other values change with the mass.", "Masses are in electron masses, at the polar phonons' energy from each band edge, and α is the Fröhlich coupling. The model leaves out short-range forces, which can trap a carrier whatever its α.", "Here k is in the reciprocal vectors of the cell that is given.", "The remaining notes are on the crystal's structure and ground state.", "The gap of a halide in r²SCAN+rVV10 is typically 25 to 35% too narrow, by our tests.", "With spin–orbit coupling a gap in r²SCAN+rVV10 is usually too narrow, so it needn't be nearer the real one than the gap without."], "structure": {"cell": {"a": 9.434, "b": 4.545, "c": 11.584}, "sites": [["Ba", "2e", 0.25, 0, 0.2472], ["Th", "2f", 0.25, 0.5, 0.7682], ["Br", "2e", 0.25, 0, 0.5899], ["Br", "2f", 0.25, 0.5, 0.0405], ["Br", "4i", 0.0717, 0, 0.8622], ["Br", "4j", 0.0366, 0.5, 0.3497]], "relaxed_in": "r²SCAN+rVV10", "starting_structure": "a calculated one from the Materials Project"}, "values": {"electron_frohlich_coupling": null, "electron_polaron_binding_meV": null, "electron_polaron_mass_m_e": null, "hole_frohlich_coupling": 6.16, "hole_polaron_binding_meV": null, "hole_polaron_mass_m_e": null, "mean_longitudinal_polar_phonon_meV": 20}, "ground_state": {"method": "r²SCAN+rVV10", "program": "dft", "energy_above_hull_meV_per_atom": 45, "magnetic_order": "none"}, "notes_on_the_results": {"notes": ["ε∞ is 4.16 and ε₀ is 10.5, and 1/ε∞ − 1/ε₀, as a mean over directions, is 0.142. The longitudinal polar modes that screen most lie between 15 and 22 meV.", "Electrons, at the zone-boundary point k = (0, 0.5, 0): the conductivity mass is 5.4, and α uses ⟨√m⟩² = 5.0. Summed over the polar modes, α is 8.50, and with a mean phonon of 20 meV the length √(ħ/2mω) is 6.2 Å. The polaron is bound by 209 meV, and its mass is 250. The polaron's binding and mass are unsure, since so strongly coupled a carrier may well trap itself and hop, which a large polaron's model doesn't describe. None of these numbers for the electrons counts as a value, since in r²SCAN+rVV10 another valley at Γ, or a flat stretch of the band, lies within 0.05 eV of their edge, and the model leaves that out.", "Holes, at the zone-boundary point k = (0, 0, 0.5): the conductivity mass is 2.7, and α uses ⟨√m⟩² = 2.7. Summed over the polar modes, α is 6.16, and with a mean phonon of 20 meV the length √(ħ/2mω) is 8.4 Å. The polaron is bound by 136 meV, and its mass is 29. With the band's anisotropy, the coupling adds to the polaron's mass, to first order, as α = 7.37 would in a round band. By direction and band, the masses run from about 1.5 to 16 or more, so one mass stands for them only roughly. The polaron's binding and mass count as no value, since so strongly coupled a carrier may well trap itself and hop, which a large polaron's model doesn't describe.", "Each band within 0.12 eV of an edge is calculated out to 0.4 Å⁻¹ from it, and interpolated smoothly between the calculated directions. The conductivity mass is from the carriers' mean squared speed in those bands, by Boltzmann's weights. Their kT is set to two fifths of the phonons' energy, so that a parabolic band's current would be carried at that energy.", "For the coupling and the range of masses, a band is taken as a parabola in each direction, which understates α and the polaron's mass where it flattens further out. Where it doesn't reach the phonons' energy, the parabola is fitted where it comes nearest to that, and is rough. In the coupling, a split-off band counts by its Boltzmann factor at 300 K, or is left out if it's over 0.04 eV away and flat in some direction. A polaron's mass is the conductivity mass times the factor that Feynman's whole solution gives for the ellipsoid that best fits its band."]}, "run_times": {"this_property": ["r²SCAN+rVV10 finite-difference Γ-point phonons with their ground state (16 atoms, 20 k-points): 74 s on 16 vCPUs (Intel Xeon).", "r²SCAN DFPT permittivity and Born charges with their ground state (16 atoms, 20 k-points, further k-points of its own for the field's response): 22 s on 16 vCPUs (AMD EPYC).", "r²SCAN+rVV10 single point with band energies, 2 runs (16 atoms, 20 k-points, bands at 56 k-points): 14 to 21 s each on 16 vCPUs (Intel Xeon).", "r²SCAN+rVV10 single point with band energies, 2 runs (16 atoms, 20 k-points, bands at 4 k-points): 16 to 25 s each on 4 vCPUs (Intel Xeon).", "Together these used 38 vCPU-minutes."]}}